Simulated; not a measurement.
{"material": "amorphous Si₀.₈Sc₀.₂O₁.₆₃N₀.₁₈ on monolayer WS₂", "family": "amorphous insulators on monolayer channels", "design": {"channel": "WS2", "host": "Si", "guest": "Sc", "share": 0.2, "nitrogen": 0.1}, "what": "one periodic stack of amorphous Si₀.₈Sc₀.₂O₁.₆₃N₀.₁₈ and monolayer WS₂, with two interfaces", "formula": "Sc9W12H8N9O76S24Si36", "method": "A stack is periodic, with one perfect trigonal prismatic sheet of 12 formula units between the two faces of a film of the insulator. The film was melted and quenched alone by the learned potential PET-MAD, with every mass set to 25 u, and four hydrogens on each face, which extra anions balance (two H₂O in an oxide). Restraints kept it within 21 Å, the anions apart, and each hydrogen on an anion near its face. That potential, with D3's dispersion, laid the sheet on the film and set the stack's height. Then r²SCAN+rVV10 relaxed its atoms for up to about eight steps at Γ, and r²SCAN at one other k-point lined up the sheet and the film's middle by the potentials at their atoms. The insulator's edges are medians over 6 cells of the glass alone, which PET-MAD quenched and r²SCAN relaxed. They are from PBE0 with 1/ε∞ of exact exchange, in one snapshot of PET-MAD's zero-point and 300 K vibrations. The sheet is cut from the 2H crystal, as r²SCAN+rVV10 relaxes that. Its edges are the free sheet's in HSE06, each moved as spin–orbit coupling moves r²SCAN's. The code is our DFT code, but for the crystal, the spin–orbit shifts and the glass's ε∞, which are VASP's.", "check_against_measurements": {"summary": "This method failed its check, against 20 barriers for holes by photoemission on MoS₂ and WS₂ of one or more layers. A change of insulator was 1.31 eV off (root mean square), where 0.5 was allowed and predicting no change gives 1.28. The values were 1.0 eV off, and the worst, one each of TiO₂ and ZnO, 2.5 eV. Three changes of channel on silica were 0.95 eV off, against 0.57. Six conduction edges by internal photoemission were from 0.4 eV too low to 1.4 eV too high. These figures are from before hydrogen was tethered to the anions in the melt. The channel's gap, which the barrier for electrons subtracts, is unchecked, as are the density, the permittivity and the bonds.", "properties": {}}, "caveats": ["The barriers rest on the dipoles of the film's faces, which the potential and the assumed amount of hydrogen set, and the standard errors leave that out. The potential feels no long-range field, and nothing keeps a film unpolarised. So a stack's barriers are for the film's middle, between faces whose own can differ by 2 eV. An insulator that is grown on a sheet may meet it quite differently, and its screening of the sheet's gap isn't included.", "A stack has a gap if r²SCAN gives it over 0.3 eV at its one k-point. The others are averaged in, and the mean is unsound if they are the majority.", "By our own rule, a cell is partly crystallised if its cations' strongest Bragg peak is over half a perfect crystal's. Glassy ones have 0.15 to 0.4 of it, and some lie between.", "The hybrid's gaps of these glasses can miss those of real films by about 2 eV either way. Silica's is 9.9 eV against a measured 8.9 (Afanas'ev and Stesmans, 2000).", "The quick quench leaves defects in some films, such as molecules of water, or silicon with under four anions."], "against_photoemission": "This very pair wasn't compared. In the check's SiO₂ on monolayer WS₂, the barrier for holes is 0.97 eV above one group's measured value. In the check's SiO₂ on multilayer WS₂, the insulator's conduction edge over the channel's valence edge is 0.59 eV above one group's measured value, and the barrier for holes is 0.85 eV above one group's measured value. Nitrogen moves the valence edge, and this design may miss by another amount.", "this_stack": {"electron_barrier_ev": 0.996, "hole_barrier_ev": 4.327, "r2scan_gap_at_one_k_point_ev": 1.375}, "mean_of_all_stacks": {"electron_barrier_ev": 2.322, "hole_barrier_ev": 3.002, "percent_with_a_gap": 93.75}, "partly_crystallised": false, "strongest_bragg_peak_of_the_cations": 0.212, "closest_pair_across_without_hydrogen": {"atoms": "S–O", "angstrom": 3.03}, "hydrogens_on_no_anion": 0, "oxygens_with_two_or_more_hydrogens": 1, "silicons_with_under_four_anions": 2, "quench_ps": 13.8, "structure_from_learned_potential": {"lattice_angstrom": [[10.97, 0.0, 0.0], [-5.485, 9.5, 0.0], [0.0, 0.0, 27.68]], "sites_fractional": [["W", 0.1664, 0.6656, 0.0586], ["S", 0.8342, 0.3323, 0.001], ["S", 0.832, 0.3321, 0.1135], ["W", 0.3338, 0.9992, 0.0585], ["S", 0.001, 0.6677, 0.0024], ["S", 0.9989, 0.6642, 0.1149], ["W", 0.167, 0.1663, 0.0588], ["S", 0.8341, 0.8333, 0.0021], ["S", 0.8317, 0.832, 0.115], ["W", 0.3334, 0.4993, 0.058], ["S", 0.0018, 0.1663, 0.0024], ["S", 0.0001, 0.1675, 0.1149], ["W", 0.4993, 0.8321, 0.0582], ["S", 0.1665, 0.4999, 0.0017], ["S", 0.1665, 0.4989, 0.1145], ["W", 0.5001, 0.3324, 0.0575], ["S", 0.1664, 0.9991, 0.0026], ["S", 0.1675, 0.0, 0.1152], ["W", 0.6663, 0.6655, 0.0579], ["S", 0.3319, 0.3315, 0.0015], ["S", 0.3345, 0.3334, 0.1145], ["W", 0.8338, 0.9996, 0.0586], ["S", 0.4999, 0.6663, 0.0015], ["S", 0.4999, 0.6657, 0.1146], ["W", 0.6662, 0.1655, 0.0575], ["S", 0.3319, 0.8319, 0.0024], ["S", 0.3333, 0.8327, 0.1151], ["W", 0.833, 0.4988, 0.0576], ["S", 0.4987, 0.164, 0.001], ["S", 0.501, 0.1674, 0.1141], ["W", 0.9994, 0.8326, 0.059], ["S", 0.6672, 0.4994, 0.001], ["S", 0.6667, 0.4985, 0.1141], ["W", 1.0, 0.3325, 0.058], ["S", 0.6668, 0.9981, 0.0021], ["S", 0.6659, 0.9997, 0.1144], ["O", 0.4771, 0.1939, 0.7758], ["O", 0.6756, 0.0477, 0.8151], ["Si", 0.1892, 0.1325, 0.8197], ["O", 0.4541, 0.766, 0.5137], ["Si", 0.0896, 0.1489, 0.4977], ["O", 0.2534, 0.2866, 0.7965], ["N", 0.6288, 0.7185, 0.329], ["O", 0.2539, 0.5868, 0.7674], ["O", 0.0617, 0.6104, 0.3392], ["O", 0.2245, 0.6512, 0.8545], ["Si", 0.9985, 0.6926, 0.3729], ["O", 0.2112, 0.2457, 0.3009], ["O", 0.77, 0.3177, 0.4729], ["O", 0.71, 0.8675, 0.4911], ["Sc", 0.1221, 0.4353, 0.5588], ["Sc", 0.3208, 0.8409, 0.4754], ["N", 0.9484, 0.6188, 0.428], ["N", 0.1884, 0.9563, 0.6026], ["Si", 0.5698, 0.9251, 0.7812], ["O", 0.945, 0.9953, 0.5994], ["O", 0.9853, 0.5411, 0.9056], ["Si", 0.0616, 0.9815, 0.6265], ["O", 0.0237, 0.2963, 0.6303], ["Si", 0.2041, 0.3344, 0.4103], ["O", 0.6614, 0.943, 0.7308], ["O", 0.889, 0.7838, 0.4865], ["O", 0.8796, 0.5569, 0.5224], ["Si", 0.4811, 0.2326, 0.8335], ["O", 0.7205, 0.061, 0.6422], ["O", 0.4133, 0.028, 0.2174], ["O", 0.5319, 0.1786, 0.2894], ["O", 0.4859, 0.7682, 0.2588], ["O", 0.1146, 0.862, 0.3652], ["Si", 0.1508, 0.9534, 0.7253], ["O", 0.6148, 0.148, 0.7077], ["Si", 0.7261, 0.0915, 0.7025], ["Sc", 0.8932, 0.15, 0.5872], ["Si", 0.9901, 0.2019, 0.8724], ["O", 0.9236, 0.0485, 0.311], ["O", 0.1598, 0.5712, 0.2564], ["O", 0.156, 0.0618, 0.5207], ["Si", 0.4987, 0.4457, 0.4366], ["O", 0.5519, 0.9988, 0.4694], ["Si", 0.0236, 0.3394, 0.6867], ["Si", 0.6028, 0.9172, 0.5048], ["O", 0.2548, 0.5767, 0.601], ["Si", 0.0797, 0.4008, 0.2455], ["O", 0.3663, 0.0178, 0.5205], ["O", 0.3706, 0.3949, 0.3979], ["O", 0.2817, 0.8277, 0.3022], ["O", 0.7313, 0.0714, 0.2258], ["Si", 0.4847, 0.6572, 0.2958], ["Si", 0.3394, 0.6427, 0.8213], ["O", 0.3148, 0.132, 0.8507], ["Si", 0.7271, 0.6916, 0.3702], ["O", 0.3252, 0.6343, 0.3353], ["O", 0.3802, 0.2612, 0.2334], ["O", 0.1757, 0.3694, 0.7082], ["Si", 0.055, 0.201, 0.3205], ["O", 0.4336, 0.4992, 0.7519], ["N", 0.8493, 0.1079, 0.9064], ["O", 0.6479, 0.3021, 0.5504], ["Si", 0.3478, 0.6962, 0.6378], ["Si", 0.559, 0.1295, 0.3427], ["O", 0.5154, 0.396, 0.8294], ["O", 0.1415, 0.0218, 0.7753], ["Si", 0.9669, 0.689, 0.4843], ["O", 0.9829, 0.5385, 0.8093], ["Sc", 0.5428, 0.9721, 0.2511], ["O", 0.4841, 0.5216, 0.4862], ["O", 0.9537, 0.0476, 0.4664], ["O", 0.6433, 0.5491, 0.406], ["O", 0.26, 0.748, 0.4116], ["Si", 0.5782, 0.9741, 0.6091], ["N", 0.3188, 0.0313, 0.6975], ["Sc", 0.6572, 0.0914, 0.8826], ["O", 0.2547, 0.0386, 0.2901], ["Si", 0.2952, 0.6293, 0.396], ["O", 0.3782, 0.5294, 0.8422], ["O", 0.2742, 0.7899, 0.6511], ["Si", 0.3064, 0.3442, 0.2572], ["O", 0.9486, 0.355, 0.2103], ["Sc", 0.7499, 0.4201, 0.417], ["O", 0.8487, 0.6606, 0.3471], ["N", 0.0536, 0.3623, 0.8581], ["Si", 0.3913, 0.1271, 0.2541], ["O", 0.3797, 0.6325, 0.6851], ["O", 0.0583, 0.2278, 0.5409], ["Si", 0.841, 0.8815, 0.4583], ["Si", 0.4628, 0.0832, 0.7357], ["O", 0.4322, 0.6632, 0.4284], ["Si", 0.2577, 0.9422, 0.3337], ["O", 0.5348, 0.3253, 0.4513], ["Si", 0.3101, 0.5146, 0.7261], ["N", 0.4868, 0.9169, 0.9077], ["O", 0.0579, 0.1066, 0.8536], ["O", 0.6093, 0.0158, 0.3286], ["O", 0.4675, 0.0283, 0.6166], ["Sc", 0.0719, 0.6118, 0.7491], ["Sc", 0.7436, 0.9395, 0.3435], ["Si", 0.1986, 0.6587, 0.3055], ["O", 0.5045, 0.8085, 0.6169], ["O", 0.1996, 0.2722, 0.4632], ["O", 0.0277, 0.3231, 0.2979], ["Si", 0.805, 0.3871, 0.528], ["N", 0.7954, 0.8457, 0.4007], ["O", 0.6585, 0.0108, 0.5559], ["O", 0.0118, 0.4766, 0.6957], ["O", 0.4355, 0.9394, 0.7621], ["Si", 0.2026, 0.9512, 0.5376], ["O", 0.0814, 0.2139, 0.3786], ["O", 0.3981, 0.0384, 0.3667], ["O", 0.4918, 0.773, 0.807], ["O", 0.2009, 0.3707, 0.2229], ["O", 0.2427, 0.5283, 0.5014], ["Si", 0.3128, 0.9522, 0.6431], ["N", 0.1328, 0.7963, 0.5076], ["Si", 0.4017, 0.4285, 0.8059], ["Sc", 0.5516, 0.1866, 0.4946], ["O", 0.1774, 0.467, 0.4054], ["O", 0.9083, 0.3458, 0.5562], ["O", 0.0012, 0.0281, 0.2165], ["O", 0.8894, 0.2009, 0.712], ["Si", 0.4029, 0.6114, 0.4856], ["O", 0.4242, 0.4976, 0.2776], ["O", 0.059, 0.985, 0.6836], ["O", 0.67, 0.2602, 0.3732], ["O", 0.0848, 0.7889, 0.7301], ["Si", 0.0544, 0.5135, 0.857], ["O", 0.5868, 0.2213, 0.8687], ["H", 0.0583, 0.0131, 0.1934], ["H", 0.8673, 0.2599, 0.2147], ["H", 0.7979, 0.0393, 0.2208], ["H", 0.0129, 0.9922, 0.2469], ["H", 0.8353, 0.0113, 0.9145], ["H", 0.4819, 0.8252, 0.9172], ["H", 0.9268, 0.5814, 0.8991], ["H", 0.3865, 0.8933, 0.9006]]}, "structure_after_r2scan": {"lattice_angstrom": [[10.97, 0.0, 0.0], [-5.485, 9.5, 0.0], [0.0, 0.0, 27.68]], "sites_fractional": [["W", 0.1512, 0.6708, 0.0592], ["S", 0.8186, 0.3376, 0.0018], ["S", 0.8165, 0.3372, 0.115], ["W", 0.3187, 0.0041, 0.0593], ["S", 0.9852, 0.6725, 0.0027], ["S", 0.9839, 0.6697, 0.1159], ["W", 0.1525, 0.1717, 0.0599], ["S", 0.8192, 0.8387, 0.0026], ["S", 0.8172, 0.8372, 0.116], ["W", 0.3179, 0.5042, 0.059], ["S", 0.9874, 0.1719, 0.0034], ["S", 0.9849, 0.1723, 0.1162], ["W", 0.484, 0.8372, 0.0587], ["S", 0.1514, 0.5044, 0.0022], ["S", 0.1516, 0.5043, 0.1158], ["W", 0.4852, 0.3379, 0.0584], ["S", 0.1515, 0.0046, 0.003], ["S", 0.1524, 0.0041, 0.1163], ["W", 0.6515, 0.6711, 0.0588], ["S", 0.3172, 0.337, 0.0022], ["S", 0.3205, 0.339, 0.1157], ["W", 0.8189, 0.0051, 0.0594], ["S", 0.4844, 0.6705, 0.0021], ["S", 0.4847, 0.6709, 0.1156], ["W", 0.6512, 0.171, 0.0584], ["S", 0.3168, 0.837, 0.0025], ["S", 0.3183, 0.837, 0.116], ["W", 0.8178, 0.5042, 0.0586], ["S", 0.4838, 0.1699, 0.0017], ["S", 0.4859, 0.1724, 0.1152], ["W", 0.9848, 0.8377, 0.0596], ["S", 0.6518, 0.5049, 0.0017], ["S", 0.6513, 0.5041, 0.1154], ["W", 0.9849, 0.338, 0.0591], ["S", 0.6522, 0.0038, 0.0025], ["S", 0.65, 0.0041, 0.1154], ["O", 0.4811, 0.1946, 0.7762], ["O", 0.6753, 0.0478, 0.8137], ["Si", 0.1913, 0.1316, 0.821], ["O", 0.467, 0.7673, 0.513], ["Si", 0.0976, 0.1477, 0.4966], ["O", 0.2561, 0.2863, 0.7982], ["N", 0.6329, 0.7142, 0.3279], ["O", 0.2575, 0.5823, 0.7651], ["O", 0.0649, 0.6078, 0.3394], ["O", 0.223, 0.6494, 0.8501], ["Si", 0.0043, 0.6927, 0.3724], ["O", 0.2172, 0.2424, 0.3012], ["O", 0.7747, 0.3124, 0.4751], ["O", 0.7335, 0.8946, 0.492], ["Sc", 0.1258, 0.4333, 0.5596], ["Sc", 0.3239, 0.8404, 0.4748], ["N", 0.9529, 0.6179, 0.4275], ["N", 0.1894, 0.95, 0.6038], ["Si", 0.5726, 0.9249, 0.7796], ["O", 0.9512, 0.9968, 0.5996], ["O", 0.9875, 0.5347, 0.9032], ["Si", 0.0629, 0.9769, 0.6276], ["O", 0.0366, 0.2949, 0.6281], ["Si", 0.2134, 0.3335, 0.4109], ["O", 0.6661, 0.9458, 0.7291], ["O", 0.8845, 0.7772, 0.4854], ["O", 0.8808, 0.5558, 0.5213], ["Si", 0.4833, 0.2302, 0.8344], ["O", 0.7232, 0.0639, 0.6412], ["O", 0.4311, 0.0353, 0.2196], ["O", 0.5377, 0.1943, 0.2928], ["O", 0.4878, 0.7631, 0.2587], ["O", 0.1215, 0.8617, 0.365], ["Si", 0.154, 0.9535, 0.7265], ["O", 0.6184, 0.1512, 0.7069], ["Si", 0.7299, 0.0951, 0.7016], ["Sc", 0.8959, 0.1478, 0.587], ["Si", 0.9894, 0.1988, 0.8714], ["O", 0.9301, 0.0438, 0.3139], ["O", 0.1613, 0.566, 0.2569], ["O", 0.1647, 0.0676, 0.5246], ["Si", 0.5079, 0.4464, 0.4363], ["O", 0.5527, 0.9983, 0.4687], ["Si", 0.034, 0.3389, 0.6848], ["Si", 0.6099, 0.9222, 0.5041], ["O", 0.2537, 0.5853, 0.5993], ["Si", 0.0803, 0.3953, 0.2463], ["O", 0.3694, 0.0154, 0.5215], ["O", 0.3799, 0.3963, 0.3976], ["O", 0.2848, 0.8235, 0.3019], ["O", 0.7464, 0.0622, 0.23], ["Si", 0.4899, 0.6519, 0.2944], ["Si", 0.3428, 0.6431, 0.8194], ["O", 0.3171, 0.1286, 0.8509], ["Si", 0.7316, 0.6897, 0.3694], ["O", 0.3261, 0.6297, 0.3359], ["O", 0.3834, 0.2591, 0.2324], ["O", 0.1822, 0.3618, 0.7074], ["Si", 0.062, 0.1977, 0.3214], ["O", 0.4378, 0.494, 0.7519], ["N", 0.8466, 0.1045, 0.9041], ["O", 0.6517, 0.3037, 0.5514], ["Si", 0.3511, 0.6958, 0.6384], ["Si", 0.5637, 0.1299, 0.3425], ["O", 0.5172, 0.3936, 0.8311], ["O", 0.143, 0.0236, 0.7757], ["Si", 0.9685, 0.6884, 0.4835], ["O", 0.9816, 0.528, 0.8061], ["Sc", 0.5531, 0.9671, 0.2482], ["O", 0.4966, 0.5267, 0.4851], ["O", 0.9772, 0.0432, 0.4607], ["O", 0.6515, 0.5457, 0.4049], ["O", 0.2612, 0.7433, 0.4125], ["Si", 0.5793, 0.975, 0.6091], ["N", 0.3213, 0.0347, 0.698], ["Sc", 0.6499, 0.079, 0.8827], ["O", 0.263, 0.0377, 0.2897], ["Si", 0.2984, 0.6264, 0.3962], ["O", 0.3835, 0.5326, 0.8417], ["O", 0.2821, 0.7909, 0.6552], ["Si", 0.3077, 0.3392, 0.2563], ["O", 0.9462, 0.3493, 0.2128], ["Sc", 0.7568, 0.4154, 0.4185], ["O", 0.8569, 0.6656, 0.3465], ["N", 0.0592, 0.3592, 0.8555], ["Si", 0.4018, 0.1318, 0.2551], ["O", 0.3838, 0.6211, 0.6822], ["O", 0.0483, 0.2222, 0.536], ["Si", 0.848, 0.883, 0.4567], ["Si", 0.4667, 0.0855, 0.7358], ["O", 0.4377, 0.6644, 0.428], ["Si", 0.2641, 0.9402, 0.333], ["O", 0.5426, 0.326, 0.4525], ["Si", 0.3152, 0.509, 0.7253], ["N", 0.4765, 0.8984, 0.9015], ["O", 0.0597, 0.1035, 0.8548], ["O", 0.6125, 0.0164, 0.3258], ["O", 0.4678, 0.0276, 0.6171], ["Sc", 0.0768, 0.6094, 0.7479], ["Sc", 0.7439, 0.9366, 0.3411], ["Si", 0.2016, 0.6548, 0.3055], ["O", 0.5073, 0.8094, 0.6168], ["O", 0.2142, 0.2732, 0.464], ["O", 0.0325, 0.3188, 0.2993], ["Si", 0.8092, 0.3874, 0.5293], ["N", 0.7901, 0.8416, 0.4005], ["O", 0.657, 0.0145, 0.5555], ["O", 0.0294, 0.4804, 0.6923], ["O", 0.4383, 0.939, 0.76], ["Si", 0.2059, 0.9507, 0.539], ["O", 0.0917, 0.213, 0.3794], ["O", 0.4038, 0.034, 0.3668], ["O", 0.4947, 0.7691, 0.8021], ["O", 0.2003, 0.365, 0.2233], ["O", 0.2523, 0.5279, 0.5025], ["Si", 0.3149, 0.9506, 0.645], ["N", 0.1347, 0.7988, 0.5065], ["Si", 0.4051, 0.4275, 0.8069], ["Sc", 0.5549, 0.1852, 0.4965], ["O", 0.1833, 0.4643, 0.4072], ["O", 0.913, 0.35, 0.5589], ["O", 0.9961, 0.0415, 0.2197], ["O", 0.8944, 0.2043, 0.7092], ["Si", 0.4111, 0.6124, 0.4852], ["O", 0.426, 0.4926, 0.2769], ["O", 0.0587, 0.9797, 0.6844], ["O", 0.6762, 0.2531, 0.3759], ["O", 0.0913, 0.7895, 0.7313], ["Si", 0.0547, 0.5076, 0.8545], ["O", 0.5882, 0.2156, 0.869], ["H", 0.0366, 0.0231, 0.1915], ["H", 0.8687, 0.2519, 0.2164], ["H", 0.8205, 0.041, 0.2223], ["H", 0.9981, 0.9822, 0.2451], ["H", 0.8359, 0.0106, 0.9146], ["H", 0.4687, 0.81, 0.9162], ["H", 0.9458, 0.593, 0.8999], ["H", 0.3768, 0.8804, 0.8981]]}, "definitions": "The barrier for holes is the channel's valence edge less the insulator's, and that for electrons is the insulator's conduction edge less the channel's. By our own rule, the glass's valence edge passes over one filled level for every 20 anions, which in oxides usually puts it 0.2 to 0.7 eV under the highest, and with nitrogen can put it further. Its conduction edge passes over up to as many empty levels that are spread over fewer than ten atoms.", "run_times": ["r²SCAN and HSE06 on the channel in our DFT code, 2 runs (3 to 12 atoms): 22 to 28 s each on 16 vCPUs (AMD EPYC, Intel Xeon).", "melt, quench and vibrations of the glass with PET-MAD, 6 runs (115 atoms): 2,435 to 3,350 s each on 4 vCPUs (AMD EPYC).", "r²SCAN relaxation of the glass in our DFT code, 6 runs (115 atoms): 192 to 335 s each on 16 vCPUs (AMD EPYC, Intel Xeon).", "levels of the glass in our DFT code, once with HSE06 and twice with dielectric-dependent PBE0, 6 runs (115 atoms): 290 to 438 s each on 16 vCPUs (AMD EPYC, Intel Xeon).", "melt and quench of the film with PET-MAD, 16 runs (138 atoms): 1,640 to 3,839 s each on 4 vCPUs (AMD EPYC).", "relaxation of the sheet on the film with PET-MAD and D3, 16 runs (174 atoms): 450 to 1,031 s each on 4 vCPUs (AMD EPYC).", "r²SCAN+rVV10 relaxation of the stack in our DFT code, 16 runs (174 atoms): 57 to 226 s each on 16 vCPUs (AMD EPYC, Intel Xeon)."]}